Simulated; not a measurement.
{"step": "chain-C6* → CCCC* + C2*", "abbreviations": {"chain-C6": "a chain of bare carbon atoms, C6"}, "face": "C54-TiSi₂(111)", "about": "Part of a survey of atoms and small clusters of C, B, Si and P, some with N or O, which a precursor or co-reactant might leave in the thermal atomic layer deposition of TiSi2 on itself. The slab was cut from the crystal at rev-vdW-DF2's lattice (a = 4.805, b = 8.267, c = 8.541 Å), and is 6.9 Å thick, with its lowest 42% of atoms held and Si outermost. In rev-vdW-DF2 it had the lowest surface energy of 26 endings of 9 low-index faces that aren't polar, each in its smallest cell, at chemical potentials midway between those of the film's equilibria with its two neighbouring solids. In rev-vdW-DF2's tests of this slab with Cl, CO and an adatom, a finer k-mesh than the energies' moved an energy of adsorption by up to 0.01 eV (1.1%), a wider cell (where the site was the same) by 0.006 eV (0.5%), and more held layers by 0.04 eV (3.5%), where the percentages are of those energies' mean size. The film is taken to be this form of the crystal, though it may grow in another, or be amorphous.", "method": "Plane-wave PAW DFT in our DFT code. rev-vdW-DF2 made the structures and vibrations, from starts that learned potentials proposed, and r²SCAN+rVV10, optB88-vdW and RPBE are single points on those structures. optB88-vdW is close kin to rev-vdW-DF2, so their agreement shows little, and RPBE has no dispersion, so it binds large fragments too weakly. A star marks what is adsorbed. Each fragment is alone in its cell on a clean face, where a film that grows is crowded and rough. Energies are electronic, with no zero-point energy unless they say so. The slab is Ti24Si48, with its lowest 30 atoms held, in a cell of 1.36 nm² by 20 Å, with a dipole correction. Its k-mesh is 2×2 shifted for structures and 3×3 for energies, which are extrapolated from a Gaussian smearing of 0.2 eV. Each energy had a search for lower electronic states. rev-vdW-DF2's also tested for a magnet, and the other methods have spin only where it found one. Wavenumbers are with the slab held still, so by the reduced mass the stretch of a bond to one of its atoms is too low, by up to about half where that atom is much the lighter. Reactants and products are each at their lowest found, and apart, from runs that aren't among those timed here. Atoms count as bonded within 1.22 times the sum of their covalent radii plus 0.1 Å, and hollows of different stacking aren't told apart.", "search": "The learned potential PET-MAD began 18 scans and 40 guesses with the bonds half made, and refined the lowest, which it also tried at 24 other places. Another learned potential climbed from 32 copies of the lowest tops. DFT tried 1 of the lowest paths, and a lower one may exist. Moves between sites and conformers are taken to be faster than the step. One calculator jumped between all these structures, which is the likely cause of any warning on its trajectory's energy.", "known_errors": ["Against 15 barriers of small molecules on Ru, Rh, Ir and NiAl, derived from measurements (three are those of functionals that match molecular beams, one of them RPBE), the mean absolute error was 0.41 eV (46% of the mean size) in rev-vdW-DF2, 0.50 (55%) in r²SCAN+rVV10, 0.35 (39%) in optB88-vdW and 0.16 (18%) in RPBE. On average rev-vdW-DF2 put the 7 from the gas 0.56 eV (77%) too low, the 5 splittings on the surface 0.29 eV (31%) too low and the 3 recombinations 0.28 eV (22%) too high. In rev-vdW-DF2, 29 differences between them of over 0.2 eV (0.87 on average) were 58% off, and 86% had the right sign. So rev-vdW-DF2 missed our pass mark (0.2 eV and 25%, with differences under 50% off and 85% right in sign). RPBE met it. Trends between faces are barely tested. No measured case had a halogen, a precursor or a large ligand, or was on Mo or a silicide.", "No measured case had B, Si, P, a bare cluster or a C–C scission, and the error in an energy of formation grows with each atom.", "A random 162 steps were searched again on PET-MAD alone, about three times as hard and from another seed. In rev-vdW-DF2 its top was over 0.1 eV lower (about 14% of a typical barrier) in 24, and that much higher in 11. Only 10 of the lower ones were converged saddles that lead to the products, and those were at most 0.5 eV lower.", "As a test of the program alone, VASP made r²SCAN+rVV10 single points on the same structures for 1099 steps of smaller fragments without spin. Its barriers differed from our DFT code's by a mean 0.004 eV (0.6% of their mean size), and by at most 0.03."], "outcome": "The top is a saddle that was converged on DFT's forces, with a negative curvature along its mode. DFT relaxations from its two sides gave the structures before and after it. Those could stop at 0.05 eV/Å, so either may be a shelf and no true minimum.", "top_above_the_reactants_eV": {"rev-vdW-DF2": 0.99, "r²SCAN+rVV10": 1.02, "optB88-vdW": 0.88, "RPBE": 1.15, "range": "0.27 eV, 27% of their mean size (0.14 eV without RPBE)"}, "reaction_energy_eV": {"rev-vdW-DF2": 0.67, "r²SCAN+rVV10": 0.81, "optB88-vdW": 0.62, "RPBE": 0.7, "range": "0.19 eV, 27% of their mean size (0.19 eV without RPBE)", "signs": "agree"}, "rates": {"about": "By transition-state theory, at kT/h over the highest in free energy of the top and the two sides, with no tunnelling, diffusion or count of equivalent paths. Where two fragments meet, a constant is per site, and is to be multiplied by both coverages. The adsorbate's atoms vibrate harmonically on a rigid slab, with imaginary modes and those under 50 cm⁻¹ raised to that, which understates the entropy of what is loosely bound.", "°C": [200, 300, 400], "forward": {"rev-vdW-DF2_zero_point_change_to_the_top_eV": -0.08, "rev-vdW-DF2_prefactor_over_the_top_at_300_°C_per_s": "1.6e+13", "log10_rate_constant_per_s": {"rev-vdW-DF2": [3.4, 5.2, 6.4], "r²SCAN+rVV10": [3.1, 4.9, 6.2], "optB88-vdW": [4.6, 6.1, 7.3], "RPBE": [1.7, 3.8, 5.3], "range": [2.9, 2.3, 2.0], "range_without_RPBE": [1.5, 1.2, 1.1]}}, "backward": {"rev-vdW-DF2_zero_point_change_to_the_top_eV": 0.0, "rev-vdW-DF2_prefactor_over_the_top_at_300_°C_per_s": "5.2e+12", "log10_rate_constant_per_s": {"rev-vdW-DF2": [9.3, 9.9, 10.3], "r²SCAN+rVV10": [10.4, 10.8, 11.1], "optB88-vdW": [10.0, 10.5, 10.8], "RPBE": [8.0, 8.8, 9.4], "range": [2.4, 2.0, 1.7], "range_without_RPBE": [1.1, 0.9, 0.8]}}}, "in_rev-vdW-DF2": {"apart": {"chain-C6*": "C to 2 Si and 1 Ti; C to 1 Si and 1 Ti (×2); C to 1 Si and 2 Ti (×2); C to 2 Si and 3 Ti", "C2*": "C to 2 Si and 2 Ti (×2)", "CCCC*": "C to 1 Si and 3 Ti; C to 2 Ti; C to 1 Si and 1 Ti; C to 2 Si and 1 Ti"}, "along_the_path": {"before": {"eV_against_the_top_on_the_structures_mesh": -0.8, "parting_C2–C3_Å": 1.49, "bonded": "C to 1 Si and 3 Ti; C to 1 Si and 1 Ti (×3); C to 1 Si and 2 Ti; C to 2 Si and 2 Ti"}, "top": {"eV_against_the_top_on_the_structures_mesh": 0.0, "parting_C2–C3_Å": 2.22, "bonded": "C to 1 Si and 3 Ti; C to 1 Si and 2 Ti (×2); C to 1 Si and 1 Ti (×2); C to 2 Si and 2 Ti"}, "after": {"eV_against_the_top_on_the_structures_mesh": -0.18, "parting_C2–C3_Å": 2.88, "bonded": "C to 1 Si and 3 Ti; C to 1 Si and 2 Ti (×2); C to 1 Si and 1 Ti (×2); C to 2 Si and 2 Ti"}}, "at_the_top": {"bonds_to_the_slab_Å": {"C1–Si(s)": [1.88], "C1–Ti(s)": [2.19, 2.37, 2.61], "C2–Si(s)": [1.83], "C2–Ti(s)": [2.18, 2.48], "C3–Si(s)": [1.86], "C3–Ti(s)": [2.1], "C4–Si(s)": [1.93], "C4–Ti(s)": [2.28], "C5–Si(s)": [1.96], "C5–Ti(s)": [2.57, 2.6], "C6–Si(s)": [1.91, 1.95], "C6–Ti(s)": [2.24, 2.47]}, "own_bonds_Å": {"C1–C2": 1.35, "C3–C4": 1.39, "C4–C5": 1.47, "C5–C6": 1.47}, "bader_charge_e": -6.17, "bader_charges_e": {"C1": -1.16, "C2": -1.05, "C3": -0.96, "C4": -0.69, "C5": -0.71, "C6": -1.59}, "work_function_eV": {"clean": 4.68, "with_it": 4.79}, "d_band_centre_of_the_bonded_atoms_when_clean_eV": 1.09, "largest_move_of_a_slab_atom_Å": 1.2, "wavenumbers_cm-1": "274i 264 302 325 365 462 466 489 523 558 564 614 631 677 914 1113 1282 1372", "structure_Å": "C1 0.00 0.00 -0.23; C2 -1.17 0.40 0.33; C3 -1.16 2.56 0.82; C4 -2.48 2.93 0.62; C5 -3.54 1.94 0.38; C6 -4.97 2.16 0.12; Ti(s) -1.25 -0.95 -1.76; Ti(s) 1.62 -1.57 -0.94; Ti(s) -1.45 1.96 -1.17; Si(s) 1.48 1.15 -0.10; Si(s) -2.96 0.07 0.40; Si(s) 0.45 3.38 0.38; Si(s) -2.53 4.43 -0.60; Ti(s) -4.30 2.81 -1.91; Ti(s) -7.20 2.09 -0.95; Si(s) -5.38 0.46 -0.75; Si(s) -5.66 3.94 0.20"}}, "doubts": ["Some of these results are doubtful; see the notes after them."], "notes_on_the_results": {"doubts": ["chain-C6* moves an atom of the slab by 0.92 Å, so it doesn't simply lie on the face as that was cut.", "CCCC* moves an atom of the slab by 1.1 Å, so it doesn't simply lie on the face as that was cut.", "The top moves an atom of the slab by 1.2 Å, so it doesn't simply lie on the face as that was cut."]}, "run_times": ["a search for a fragment's poses with the learned potential PET-MAD (78 atoms): 663 s on 16 vCPUs (Intel Xeon).", "a search for a step's saddles with the learned potential PET-MAD (78 atoms): 483 s on 16 vCPUs (AMD EPYC).", "rev-vdW-DF2 search for a saddle and its ends in our DFT code, with the learned potential PET-MAD choosing the steps (78 atoms): 250 s on 16 vCPUs (AMD EPYC).", "rev-vdW-DF2 relaxation of a slab in our DFT code (72 atoms): 25 s on 16 vCPUs (AMD EPYC).", "rev-vdW-DF2 single point on a slab in our DFT code, with a search for lower electronic states, 3 runs (72 to 78 atoms): 29 to 380 s each on 16 vCPUs (AMD EPYC, Intel Xeon).", "r²SCAN+rVV10 single point on a slab in our DFT code, with a search for lower electronic states, 2 runs (72 to 78 atoms): 76 to 90 s each on 16 vCPUs (AMD EPYC).", "optB88-vdW single point on a slab in our DFT code, with a search for lower electronic states, 2 runs (72 to 78 atoms): 30 to 70 s each on 16 vCPUs (AMD EPYC, Intel Xeon).", "RPBE single point on a slab in our DFT code, with a search for lower electronic states, 2 runs (72 to 78 atoms): 27 to 40 s each on 16 vCPUs (AMD EPYC, Intel Xeon).", "searches for saddles and their ends with a learned potential, and not DFT (78 atoms): 14 s on one shared H100.", "rev-vdW-DF2 force constants of an adsorbate by finite differences in our DFT code (78 atoms): 1,364 s on 16 vCPUs (Intel Xeon)."]}